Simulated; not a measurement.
{"formula": "NaCaYCdF8", "space_group": "I-4m2", "property": "relaxed structure and formation energy", "method": {"name": "r²SCAN", "program": "dft", "known_error": "On oxides and halides in our tests, it missed measured formation enthalpies by 0.07 eV per atom and volumes by 1% on average. Its competing phases and elements may have used any of our builds. Put on one zero, their energies agreed within 0.13 meV per atom in nine of ten, but about one magnetic run in fifty ended in another state."}, "notes": ["A learned potential took the relaxation's first steps, and DFT finished it. No distortion of lower symmetry was looked for, except any that an order of spins or orbitals brings, so the crystal may be unstable against one.", "The hull is built from a list of measured and predicted phases of these elements, in the same method. Most of those were relaxed by a learned potential and then loosely by DFT, which in a few left the potential's cell as it was.", "In our tests the cohesive energies of 22 transition metals missed by 0.4 eV per atom on average, and a compound carries its elements' errors in proportion.", "Our list of phases has no other structure of this formula, so none was compared.", "The relaxed crystal is itself among the listed phases, one from the Materials Project.", "The gap of a halide in r²SCAN is typically 25 to 35% too narrow, by our tests."], "structure": {"cell": {"a": 5.413, "c": 10.769}, "sites": [["Na", "2a", 0, 0, 0], ["Ca", "2c", 0, 0.5, 0.25], ["Y", "2b", 0, 0, 0.5], ["Cd", "2d", 0, 0.5, 0.75], ["F", "16j", 0.2416, 0.2403, 0.3755]], "relaxed_in": "r²SCAN", "before_relaxation": {"source": "a calculated one from the Materials Project", "space_group": "I-4m2", "cell": {"a": 5.505, "c": 10.933}, "sites": [["Na", "2a", 0, 0, 0], ["Ca", "2c", 0, 0.5, 0.25], ["Y", "2b", 0, 0, 0.5], ["Cd", "2d", 0, 0.5, 0.75], ["F", "16j", 0.2398, 0.2398, 0.3757]]}}, "values": {"formation_energy_eV_per_atom": -3.679, "energy_above_hull_meV_per_atom": 16, "cohesive_energy_eV_per_atom": 4.96, "band_gap_eV": 6.05, "gap_is_direct": false, "least_direct_gap_eV": 6.11, "density_g_per_cm3": 4.38, "volume_Å3_per_atom": 13.15, "magnetic_order": "none", "dimensions_of_bonding": 3, "is_polar": false, "nearest_neighbours_Å": {"Y–F": 2.28, "Cd–F": 2.34, "Ca–F": 2.35, "Na–F": 2.39}, "neighbours": {"Na": "8 F at 2.39 Å [NaF₈ cube]", "Ca": "8 F at 2.35 Å [CaF₈ cube]", "Y": "8 F at 2.28 Å [YF₈ cube]", "Cd": "8 F at 2.34 Å [CdF₈ cube]", "F": "1 Y at 2.28 Å, 1 Cd at 2.34 Å, 1 Ca at 2.35 Å and 1 Na at 2.39 Å"}, "shortest_distances_of_other_pairs_Å": {"Na–Ca": 3.82, "Na–Cd": 3.82, "Ca–Y": 3.82, "Y–Cd": 3.82, "Na–Y": 3.83, "Ca–Cd": 3.83}, "lowest_mixture_of_other_formulas": [{"formula": "NaCaYF6", "space_group": "P3", "share_of_atoms": 0.75, "formation_energy_eV_per_atom": -4.095, "structure_is_from": "our own calculations"}, {"formula": "CdF2", "space_group": "Fm-3m", "share_of_atoms": 0.25, "formation_energy_eV_per_atom": -2.495, "structure_is_from": "the Materials Project"}], "energy_above_that_mixture_meV_per_atom": 16}, "notes_on_the_results": {"notes": ["Through its 8 F, Na shares edges with 4 Ca, 4 Y and 4 Cd. Through its 8 F, Ca shares edges with 4 Na, 4 Y and 4 Cd. Through its 8 F, Y shares edges with 4 Na, 4 Ca and 4 Cd. Through its 8 F, Cd shares edges with 4 Na, 4 Ca and 4 Y.", "The formation energy is relative to bcc Na, fcc Ca, hcp Y (ferromagnetic in r²SCAN, unlike the real metal; the moments lower that metal by about 40 meV per Y atom), hcp Cd and F₂ molecules.", "No moments survive from a start with parallel spins.", "The band gap is indirect, from a point near k = (0, 0, 0.55) to Γ. The least direct gap lies at Γ. Here k is in the reciprocal axes of the conventional cell."]}, "run_times": {"relaxation_and_ground_state": ["r²SCAN single point, 2 runs (12 atoms): 14 s (75 k-points, spin-polarised) and 18 s (245 k-points) on 4 vCPUs (Intel Xeon).", "r²SCAN relaxation (12 atoms, 75 k-points, 5 steps): 11 s on 4 vCPUs (AMD EPYC).", "r²SCAN single point with band energies, 2 runs (12 atoms, 75 k-points): 14 s (bands at 62 k-points) and 18 s (bands at 28 k-points) on 4 vCPUs (Intel Xeon 6975P-C).", "Together these used 5.0 vCPU-minutes."]}}